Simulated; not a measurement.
{"formula": "La2Si2O7", "space_group": "P-1", "property": "orbital make-up of the electronic states", "method": {"name": "r²SCAN, with Löwdin's projections of the states", "program": "our DFT code", "known_error": "In our tests on 61 crystals, our DFT code and VASP agreed within 0.05 eV on a centre and 1 point on a share nine times in ten, but another choice of orbitals often changes a share by 10 to 60% of itself, and typically moves a centre by 0.1 eV, or by 0.3 for an early metal's d and 0.7 for a metal's p."}, "notes": ["Our DFT code projects the states on free atoms' orbitals, made orthogonal by Löwdin's method, and our own script averages over energy, so counts and shares are approximate.", "A shell's centre is the mean energy of the middle 80% of its filled states, over all its element's atoms, and its marks are the means around their 10% and 90% points. Its count includes its share of the bonds, so a formally empty shell has one too.", "What a shell has below the lowest energy that is counted, as in the 2s bands of N, O and F, is left out, so its count can be short.", "Energies are from the valence-band top, and states are counted down to −12 eV. A shell may have gaps between its marks, so its centre is a mean and needn't be a level. Weight in a distant band can pull a mark far out, and the centre too.", "The shares of the highest filled and the lowest empty state are means over any states that are degenerate with them. Those within 0.3 eV can differ, since a flatter band nearby can outweigh that state.", "The rest of the states lies in shells that aren't named, such as most elements' outer s, or in no orbital, as between the atoms. Most metals' empty p shells aren't projected on, so their neighbours' counts and shares take in part of that weight.", "The d shell of La is wide enough to take in part of the neighbours' states, so its weight in the filled states can be too high.", "The f shell of La is empty in the free atom, so its count is mixed in from other states, and its weight in the filled states depends much on the projection.", "r²SCAN puts the empty f levels of La too low, so their share of the lowest empty states can be too high.", "The remaining notes are on the crystal's structure and ground state.", "A crystal with this formula and space group has been made, but this one began from another, predicted structure, and needn't have the same arrangement of atoms.", "The gap in r²SCAN is typically 20 to 30% too narrow, by our tests."], "caution": "The crystal's structure or ground state is in some doubt; see the notes after the results.", "values": {"filled_shells": {"La 5d": {"electrons_per_atom": 1.1, "centre_eV": -2.73, "lower_mark_eV": -4.8, "upper_mark_eV": -1.0}, "La 4f": {"electrons_per_atom": 0.2, "centre_eV": -1.73, "lower_mark_eV": -4.1, "upper_mark_eV": -0.5}, "Si 3p": {"electrons_per_atom": 0.9, "centre_eV": -3.91, "lower_mark_eV": -5.9, "upper_mark_eV": -2.1}, "O 2p": {"electrons_per_atom": 5.0, "centre_eV": -2.29, "lower_mark_eV": -4.9, "upper_mark_eV": -0.6}}, "shares_within_0.3_eV_of_the_valence_band_top_percent": {"O 2p": 94, "La 5d": 2, "La 4f": 1, "the rest": 2}, "shares_within_0.3_eV_of_the_conduction_band_bottom_percent": {"La 4f": 87, "La 5d": 10, "O 2p": 1, "the rest": 2}, "shares_of_the_highest_filled_state_percent": {"O 2p": 94, "La 4f": 2, "La 5d": 1, "the rest": 2}, "shares_of_the_lowest_empty_state_percent": {"La 4f": 53, "La 5d": 41, "O 2p": 3, "Si 3p": 1, "the rest": 2}}, "structure": {"cell": {"a": 6.857, "b": 6.949, "c": 12.534, "alpha": 86, "beta": 90.03, "gamma": 89.63}, "sites": [["La", "2i", 0.0531, 0.17, 0.1201], ["La", "2i", 0.12, 0.4157, 0.3621], ["La", "2i", 0.3499, 0.6763, 0.1004], ["La", "2i", 0.3573, 0.2457, 0.629], ["Si", "2i", 0.1457, 0.3457, 0.8832], ["Si", "2i", 0.155, 0.8738, 0.3921], ["Si", "2i", 0.3731, 0.7587, 0.5962], ["Si", "2i", 0.4888, 0.8227, 0.8215], ["O", "2i", 0.0019, 0.5027, 0.8196], ["O", "2i", 0.0076, 0.8287, 0.078], ["O", "2i", 0.0229, 0.2663, 0.5645], ["O", "2i", 0.0843, 0.07, 0.3274], ["O", "2i", 0.2293, 0.5818, 0.6187], ["O", "2i", 0.2447, 0.4045, 0.9941], ["O", "2i", 0.2933, 0.7328, 0.3235], ["O", "2i", 0.2916, 0.9172, 0.5001], ["O", "2i", 0.3092, 0.7836, 0.9027], ["O", "2i", 0.3229, 0.276, 0.81], ["O", "2i", 0.368, 0.0146, 0.136], ["O", "2i", 0.3742, 0.3606, 0.2052], ["O", "2i", 0.3962, 0.8954, 0.6986], ["O", "2i", 0.4216, 0.3234, 0.4436]], "relaxed_in": "r²SCAN", "starting_structure": "a calculated one from the Open Quantum Materials Database"}, "ground_state": {"method": "r²SCAN", "program": "our DFT code", "energy_above_hull_meV_per_atom": 17, "magnetic_order": "none"}, "notes_on_the_results": {"notes": ["The remaining notes are on the crystal's structure and ground state.", "The crystal lies 17 meV per atom above another structure of this formula, in space group P4_1."]}, "run_times": {"this_property": ["Our DFT code, r²SCAN single point with density of states (44 atoms, 48 k-points, 320-point k-mesh for the density of states): 2.9 min on 16 vCPUs (AMD EPYC)."]}}